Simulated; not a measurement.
{"material": "amorphous Al₆₄B₂₃Si₁₃ oxide", "family": "silicate glasses and oxynitrides", "design": {"base": "Al", "second": "B", "second_percent": 23, "third": "Si", "third_percent": 13, "fourth": null, "fourth_percent": 0, "nitrogen": 0}, "nominal_atomic_percent": {"Al": 24.95, "B": 8.97, "O": 61.01, "Si": 5.07}, "method": "One cell of this glass, which learned potentials quenched from the melt and DFT then relaxed. One cell's values scatter about the glass's. Springs kept the hot anions from pairing. So fast a quench leaves more disorder than a real glass has, and the composition may really crystallise or unmix. VASP then calculated the cells in r²SCAN+rVV10 at one k-point, without spin. A cell counts as relaxed if no force is over 0.15 eV/Å. A learned potential proposes how the ions follow a strain or a field, and directions in which it slides are pinned. That can leave one cell's modulus a fifth too high. The moduli are Voigt's averages, an upper bound. Neighbours are counted within 1.32 times the cation's usual distance to its three nearest anions, and their means are over the cations. The mean bond length averages each kind of bond's median. The formation energy is from the elements' crystals and molecules, whose runs had their own cutoff and k-meshes, with no correction. The electrons' responses are plain r²SCAN's. The spectrum is of independent electrons on a finer mesh, with the empty bands raised by HSE06's shift. Tauc's line is fitted where α is 30,000 to 200,000 per cm, and no gap is given where it ends well below the cells' lowest transitions. The index is at 633 nm, from ε∞ in a finite field, with that spectrum's dispersion.", "check_against_measurements": {"summary": "Against measurements on dense films and bulk glasses of oxides and oxynitrides, this method's mean error, and its root-mean-square error in a change, were: density 1% low and 5% (45 cases); Young's modulus 18% low and 21% (29 cases); index 1% high and 3% (34 cases); dielectric constant κ 3% low and 37% (76 cases); Tauc gap 13% low and 23% (31 cases, and 1 with no value). Over amorphous materials of all sorts, they were 1% high and 2% for 50 bond lengths, and 1% high and 13% for 53 coordination numbers. No formation energy or thermal conductivity was compared.", "properties": {"density": {"bar": "met", "least_change_taken_as_resolved": "12%"}, "Young's modulus": {"bar": "missed, with an error in a change of 21% (23% among films), against a bar of 11% and 64% for predicting no change", "least_change_taken_as_resolved": "26%"}, "refractive index": {"bar": "missed, with an error in a change of 4.1% among films, against a bar of 3.5% and 19% for predicting no change", "least_change_taken_as_resolved": "7%"}, "dielectric constant κ": {"bar": "missed, with an error in a change of 37% (45% among films), against a bar of 15% and 90% for predicting no change", "least_change_taken_as_resolved": "57%"}, "Tauc gap": {"bar": "missed, with an error in a change of 23%, against a bar of 9% and 39% for predicting no change", "least_change_taken_as_resolved": "26%"}, "mean bond length": {"bar": "missed, with an error in a change of 2.7% among films, against a bar of 2% and 22% for predicting no change", "least_change_taken_as_resolved": "4%"}, "mean coordination number": {"bar": "missed, with an error in a change of 13% (15% among films), against a bar of 10% and 69% for predicting no change", "least_change_taken_as_resolved": "17%"}}}, "atoms_in_the_cell": {"Al": 25, "B": 9, "O": 61, "Si": 5}, "density_g_per_cm3": 2.879, "youngs_modulus_gpa": 134.3, "mean_coordination": 4.333, "mean_bond_length_angstrom": 1.73, "formation_energy_ev_per_atom": -2.983, "static_dielectric_constant": 7.275, "refractive_index": 1.628, "tauc_gap_ev": 6.042, "bulk_modulus_gpa": 92.603, "shear_modulus_gpa": 53.366, "electronic_dielectric_constant": 2.615, "hse06_gap_between_levels_at_gamma_ev": 5.308, "failures": [], "structure_from_the_learned_potential": {"cubic_cell_side_angstrom": 10.313, "positions_angstrom": {"Al": [[3.452, 3.563, 2.621], [1.022, 1.649, 3.648], [7.466, 2.122, 5.796], [8.567, 2.515, 0.055], [1.898, 7.608, 7.403], [10.309, 3.326, 5.96], [7.26, 8.554, 8.913], [7.966, 5.105, 4.807], [9.504, 5.644, 0.653], [5.29, 3.904, 4.764], [5.679, 7.11, 3.775], [3.412, 9.893, 9.443], [2.944, 3.08, 5.891], [3.175, 5.871, 5.189], [7.387, 8.169, 6.045], [2.485, 5.547, 10.202], [4.778, 1.272, 7.034], [6.854, 3.114, 8.415], [3.185, 9.576, 5.049], [2.613, 0.602, 1.378], [0.077, 9.674, 5.139], [4.68, 8.388, 6.842], [5.28, 1.366, 10.24], [1.429, 5.953, 2.574], [6.608, 4.338, 2.465]], "B": [[4.953, 6.72, 9.297], [9.986, 8.603, 7.779], [0.475, 5.918, 5.363], [3.301, 7.897, 3.164], [9.527, 3.946, 2.485], [1.137, 8.91, 2.917], [9.66, 4.316, 8.526], [1.789, 4.794, 7.885], [5.275, 5.407, 7.28]], "O": [[0.388, 4.084, 7.621], [4.837, 5.308, 5.997], [3.907, 6.735, 3.58], [9.815, 4.894, 5.224], [0.579, 8.145, 8.757], [2.588, 2.002, 2.538], [4.879, 6.617, 7.891], [3.093, 7.685, 5.924], [2.254, 9.065, 0.233], [5.949, 4.53, 8.036], [2.586, 4.877, 1.665], [0.269, 8.493, 3.817], [7.525, 9.634, 10.206], [6.148, 7.319, 9.775], [8.328, 6.92, 0.703], [7.12, 1.162, 4.388], [8.646, 3.343, 8.724], [4.346, 10.089, 6.198], [6.33, 8.743, 7.474], [7.906, 6.584, 5.672], [6.966, 3.759, 5.46], [10.12, 5.376, 2.325], [0.622, 6.695, 6.418], [6.25, 5.44, 3.845], [8.235, 4.158, 3.192], [8.674, 8.382, 7.852], [9.093, 2.216, 6.272], [3.761, 9.109, 3.464], [6.503, 1.823, 7.28], [3.286, 8.656, 8.162], [8.112, 9.942, 2.417], [4.573, 2.439, 5.608], [1.502, 5.905, 4.383], [5.236, 3.321, 2.847], [6.418, 5.189, 0.997], [5.739, 8.032, 5.244], [9.792, 0.741, 4.114], [1.369, 10.151, 2.414], [4.266, 0.195, 0.808], [4.257, 2.816, 10.118], [9.337, 1.084, 0.524], [6.2, 7.613, 2.194], [2.052, 7.759, 2.555], [9.969, 8.9, 0.781], [0.391, 9.19, 6.805], [2.256, 1.192, 9.873], [2.011, 6.074, 8.441], [3.192, 2.218, 7.598], [4.792, 0.527, 8.732], [6.82, 2.268, 10.043], [2.478, 4.643, 6.656], [1.055, 6.643, 0.546], [1.404, 2.615, 5.209], [9.71, 5.398, 9.255], [4.049, 6.333, 10.158], [3.436, 4.218, 4.331], [2.187, 3.984, 9.196], [0.086, 2.996, 2.916], [9.054, 3.862, 1.015], [8.427, 9.337, 5.138], [1.724, 0.121, 4.941]], "Si": [[0.903, 8.232, 0.046], [6.766, 6.757, 0.979], [8.728, 9.962, 0.918], [2.967, 2.518, 9.199], [8.267, 0.168, 3.93]]}}, "structure_relaxed_by_dft": {"cubic_cell_side_angstrom": 10.288, "positions_angstrom": {"Al": [[3.45, 3.538, 2.606], [1.027, 1.639, 3.635], [7.447, 2.112, 5.792], [8.561, 2.514, 0.055], [1.89, 7.6, 7.388], [10.282, 3.298, 5.951], [7.244, 8.541, 8.889], [7.952, 5.085, 4.774], [9.501, 5.651, 0.639], [5.287, 3.887, 4.744], [5.673, 7.083, 3.774], [3.424, 9.854, 9.434], [2.944, 3.07, 5.872], [3.17, 5.851, 5.179], [7.373, 8.155, 6.036], [2.477, 5.528, 10.183], [4.766, 1.267, 7.025], [6.837, 3.114, 8.41], [3.173, 9.558, 5.032], [2.61, 0.575, 1.382], [0.068, 9.666, 5.127], [4.67, 8.367, 6.825], [5.28, 1.354, 10.238], [1.429, 5.931, 2.582], [6.592, 4.314, 2.437]], "B": [[4.934, 6.714, 9.277], [9.958, 8.584, 7.753], [0.459, 5.906, 5.361], [3.291, 7.877, 3.147], [9.525, 3.945, 2.467], [1.112, 8.881, 2.908], [9.629, 4.33, 8.494], [1.786, 4.786, 7.863], [5.263, 5.394, 7.259]], "O": [[0.394, 4.076, 7.599], [4.834, 5.291, 5.97], [3.895, 6.715, 3.579], [9.784, 4.865, 5.223], [0.578, 8.141, 8.738], [2.589, 1.98, 2.535], [4.864, 6.608, 7.866], [3.079, 7.673, 5.907], [2.258, 9.037, 0.247], [5.929, 4.524, 8.031], [2.577, 4.855, 1.667], [0.247, 8.472, 3.817], [7.516, 9.625, 10.174], [6.129, 7.321, 9.752], [8.312, 6.917, 0.695], [7.079, 1.176, 4.373], [8.622, 3.346, 8.698], [4.328, 10.067, 6.184], [6.313, 8.732, 7.457], [7.9, 6.584, 5.604], [6.963, 3.75, 5.453], [10.088, 5.39, 2.332], [0.602, 6.69, 6.413], [6.228, 5.409, 3.82], [8.217, 4.133, 3.163], [8.646, 8.347, 7.821], [9.074, 2.178, 6.275], [3.742, 9.093, 3.447], [6.486, 1.821, 7.274], [3.29, 8.628, 8.153], [8.077, 9.906, 2.415], [4.571, 2.429, 5.597], [1.496, 5.886, 4.386], [5.23, 3.29, 2.829], [6.408, 5.178, 0.975], [5.721, 8.002, 5.242], [9.756, 0.751, 4.088], [1.35, 10.122, 2.404], [4.267, 0.181, 0.818], [4.243, 2.802, 10.116], [9.329, 1.089, 0.55], [6.173, 7.596, 2.193], [2.031, 7.729, 2.55], [9.95, 8.871, 0.797], [0.397, 9.176, 6.783], [2.247, 1.172, 9.858], [2.009, 6.066, 8.419], [3.185, 2.217, 7.583], [4.782, 0.535, 8.721], [6.812, 2.263, 10.037], [2.489, 4.636, 6.637], [1.049, 6.616, 0.535], [1.401, 2.609, 5.198], [9.657, 5.427, 9.201], [4.037, 6.316, 10.143], [3.435, 4.198, 4.311], [2.177, 3.971, 9.184], [0.114, 3.001, 2.907], [9.084, 3.866, 0.987], [8.397, 9.339, 5.141], [1.716, 0.135, 4.912]], "Si": [[0.903, 8.209, 0.049], [6.751, 6.752, 0.972], [8.714, 9.939, 0.924], [2.954, 2.502, 9.187], [8.229, 0.177, 3.92]]}}, "run_times": ["melt and quench on the learned potential PET-MAD-S 1.6 (with VASP's single points, to correct its pressure), 6 runs (100 atoms): 5,108 to 8,740 s each on 4 vCPUs (AMD EPYC).", "r²SCAN+rVV10 relaxation in VASP, 6 runs (100 atoms): 196 to 379 s each on 16 vCPUs (AMD EPYC, Intel Xeon).", "r²SCAN response to a field in VASP, 4 runs (100 atoms): 389 to 1,151 s each on 16 vCPUs (AMD EPYC, Intel Xeon).", "r²SCAN response to a field in VASP (again, by damped steps, as the Born charges had missed their sum rule) (100 atoms): 684 s on 16 vCPUs (Intel Xeon).", "r²SCAN+rVV10 force constants in VASP, 4 runs (100 atoms): 245 to 569 s each on 16 vCPUs (AMD EPYC, Intel Xeon).", "r²SCAN+rVV10 elastic constants in VASP, 6 runs (100 atoms): 462 to 749 s each on 16 vCPUs (AMD EPYC, Intel Xeon).", "HSE06 levels in VASP, 4 runs (100 atoms): 75 to 111 s each on 16 vCPUs (Intel Xeon).", "r²SCAN optical spectrum in VASP, 4 runs (100 atoms): 291 to 443 s each on 16 vCPUs (Intel Xeon)."]}